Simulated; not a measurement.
{"material": "amorphous SiO₂/largely crystalline HfO₂ with an oxide layer of 75% Sm and 25% Zr", "family": "dipole layers between amorphous silica and largely crystalline hafnia", "design": {"dopant": "Zr", "codopant": "Sm", "share": 75}, "added_cations_1e14_per_cm2": {"Sm": 5.44, "Zr": 1.81}, "method": "Learned potentials made this structure. NEP89 quenched the two films, and PET-MAD relaxed them, and then, with every mass set to 25 u, melted the middle of the stack at 5000 K, held it at 3200 K for 4.5 ps, cooled it to 1400 K in 9 ps and then to 100 K, and relaxed it. r²SCAN in our DFT code at 500 eV (PAW, Γ point, dipole correction) then relaxed it for up to 12 steps, towards 0.12 eV/Å. Atoms tagged 0 stayed where the potentials put them, and those tagged 2 moved as one body. The undoped stacks' and crystalline oxides' values were calculated beforehand in our DFT code, with the same PAW files. A threshold shift is the vacuum step of a blank, which is the same stack with a layer of HfO₂, less this stack's. The learned potential is poor for open 4f shells, so it melted Y in place of Sm, and only the DFT relaxation tells the two apart. There Sm is trivalent, with its 4f electrons held in the core, so their levels are left out of the gap.", "check_against_measurements": "This method missed its check: for six elements, differences between mean shifts were 0.32 V off, where 0.25 was allowed and predicting no change gives 0.44. That supports a large change's direction, and not its size. The other quantities are unchecked. No measured shift was compared for Sm. No measured shift was compared for Zr.", "limits": "There is no silicon channel, gate metal or fixed charge, and the layer was put at the interface by hand. The potentials have no explicit long-range electrostatics. PET-MAD's energies favour large dipoles more than r²SCAN's do, so it probably exaggerates differences between layers. The slab's free faces can set its gap. The melt's height is fixed by an assumed volume for each oxide, which the added thickness mostly repeats.", "note": "This is one small glass. Its step scatters from glass to glass by 0.6 to 1.2 V, depending on the layer, so only the mean of many is a prediction. A state's shares are as our DFT code divides it among the atoms, and another division would give other shares.", "caution": "Some of these results are doubtful; see the notes after them.", "zero_of_the_shifts": "The blank only adds HfO₂ to HfO₂, which should shift nothing, yet its vacuum step lies 0.26 ± 0.05 V from that of the stack with no layer, for an unknown cause. So the zero of these shifts is unsure by about that much, and those from the blank were mostly more negative than the measured ones.", "threshold_shift_of_all_cells_V": {"mean": -0.406, "standard_error": 0.067, "cells": 128, "mean_from_the_stack_with_no_layer": -0.142}, "r2SCAN": {"vacuum_step_hafnia_less_silica_eV": -0.967, "slab_gap_eV": 4.227, "highest_filled_state_shares": {"Si": 0.03, "O": 0.95, "Hf": 0.01, "Sm": 0.01, "Zr": 0.0}, "lowest_empty_state_shares": {"Si": 0.0, "O": 0.38, "Hf": 0.48, "Sm": 0.01, "Zr": 0.12}, "threshold_shift_V": -1.054, "largest_force_left_eV_per_angstrom": 0.332, "dopants": {"Sm": {"effective_coordination_number": 5.19, "oxygen_bond_angstrom": 2.336, "share_of_its_oxygens_on_Si": 0.5, "share_of_its_oxygens_on_Hf": 0.54}, "Zr": {"effective_coordination_number": 5.45, "oxygen_bond_angstrom": 2.111, "share_of_its_oxygens_on_Si": 0.33, "share_of_its_oxygens_on_Hf": 0.56}}, "Si_O_Si_bridges": 41, "oxygens_on_one_Si": 14, "O_O_bonds": 0}, "structure_from_the_learned_potentials": {"cell_angstrom": [10.5, 10.5, 29.0], "elements": "Si O Si O Si O Si Si O O O Si O Si O O O Si O O O O Si O Si O O O O Si O O O O O O Si Si Si Si Si O O O O O Si O O O O O O O O O Si O O O Si Si O O O Si O Si O O Si Si O O Hf Hf O O Hf O Hf O O O O Hf Hf O Hf O Hf O O Hf O O O O O Hf O Hf O O O O Hf O O O O Hf O O Hf O O Hf Hf O O Hf O Hf Hf O Hf O O O Hf O O O Hf O O O O O O Hf Hf O O Sm Sm O Sm Sm O O O O O Sm O O Zr Zr O Sm O O O", "tags": "010100001111110111111101100110010010111010000111100000100001010011010010121221122121122112221112211121211111221211112211122212121221221222121222111111111111111111111", "positions_angstrom": [[3.743, 9.258, 7.116], [4.211, 4.359, 10.495], [0.996, 9.025, 6.274], [3.57, 1.786, 10.679], [5.669, 6.847, 7.282], [3.729, 0.395, 7.33], [1.188, 6.043, 5.955], [9.689, 3.949, 5.724], [7.293, 9.84, 12.274], [1.452, 7.855, 13.013], [7.821, 3.509, 12.241], [8.736, 1.702, 9.091], [1.146, 7.921, 10.292], [0.682, 4.84, 11.277], [6.398, 7.084, 8.707], [7.692, 7.382, 13.047], [4.142, 4.061, 13.213], [0.246, 3.995, 15.254], [0.462, 4.66, 9.691], [9.468, 1.208, 10.456], [4.47, 6.463, 12.378], [10.483, 3.493, 11.856], [3.985, 4.706, 6.076], [9.394, 1.345, 12.991], [3.718, 10.202, 13.948], [5.349, 4.508, 5.151], [6.988, 3.467, 6.984], [8.405, 3.244, 9.552], [3.255, 10.219, 12.349], [10.188, 5.199, 8.389], [9.614, 4.097, 7.351], [1.232, 1.263, 11.958], [8.946, 6.193, 8.674], [3.477, 3.138, 6.315], [10.272, 6.172, 11.721], [4.702, 2.614, 8.397], [3.82, 5.021, 11.956], [8.139, 8.544, 11.97], [4.589, 2.851, 10.008], [4.295, 1.884, 7.012], [7.364, 3.71, 10.718], [2.595, 9.152, 5.967], [4.532, 5.652, 7.327], [8.241, 4.316, 5.018], [0.747, 9.041, 7.885], [2.176, 5.159, 11.771], [0.474, 7.724, 11.778], [7.997, 7.869, 10.497], [9.768, 8.785, 12.103], [8.18, 1.117, 5.98], [0.695, 7.567, 5.608], [9.844, 1.242, 7.99], [0.072, 10.287, 5.786], [0.232, 5.026, 5.138], [1.977, 10.347, 9.951], [2.716, 5.594, 5.551], [6.854, 4.629, 5.833], [5.634, 1.477, 6.2], [7.288, 1.22, 8.391], [6.093, 2.678, 10.621], [9.772, 1.103, 6.338], [10.23, 1.869, 11.744], [5.046, 8.304, 6.779], [3.22, 8.6, 8.509], [7.2, 5.318, 10.499], [7.656, 6.601, 9.582], [6.85, 6.189, 6.343], [1.753, 8.945, 9.177], [0.929, 5.877, 7.566], [10.278, 2.436, 5.54], [2.56, 0.64, 11.233], [7.044, 1.832, 6.895], [7.026, 1.436, 20.02], [3.11, 3.035, 21.969], [5.063, 4.175, 15.027], [1.862, 6.527, 23.555], [5.965, 4.781, 23.979], [4.243, 9.87, 18.006], [2.949, 9.814, 19.637], [0.715, 4.778, 23.982], [1.862, 3.029, 23.555], [6.428, 4.264, 16.842], [8.36, 3.028, 21.97], [1.743, 2.761, 18.539], [8.45, 0.919, 15.322], [9.774, 8.277, 22.451], [7.112, 3.03, 23.556], [10.118, 6.466, 18.346], [3.232, 3.2, 19.784], [0.717, 8.278, 23.976], [4.524, 8.281, 22.451], [5.639, 10.031, 22.166], [4.408, 4.924, 20.285], [5.828, 5.094, 18.545], [1.798, 8.09, 19.383], [0.717, 1.28, 23.978], [8.359, 6.532, 21.969], [9.133, 3.245, 17.999], [7.077, 6.691, 18.545], [5.608, 0.92, 18.721], [3.158, 4.783, 23.927], [8.596, 6.43, 19.719], [0.388, 6.526, 22.166], [4.826, 2.965, 18.634], [4.207, 8.342, 20.357], [9.406, 9.72, 18.187], [8.424, 10.114, 19.866], [9.208, 8.266, 20.375], [0.39, 3.03, 22.165], [3.108, 10.029, 21.968], [1.655, 10.321, 18.098], [9.774, 4.777, 22.452], [0.943, 4.66, 16.562], [6.7, 1.288, 17.148], [7.779, 2.759, 16.264], [0.543, 5.108, 14.108], [8.409, 1.283, 23.927], [1.861, 10.028, 23.552], [0.592, 8.676, 17.607], [3.911, 1.146, 20.169], [9.592, 1.278, 20.341], [9.775, 1.28, 22.452], [5.966, 1.279, 23.981], [7.11, 6.53, 23.554], [8.388, 2.934, 19.887], [3.159, 8.28, 23.926], [3.141, 6.64, 19.85], [3.158, 1.281, 23.92], [4.309, 6.578, 18.145], [8.406, 4.781, 23.924], [4.524, 4.781, 22.452], [9.708, 4.641, 20.278], [8.41, 8.28, 23.927], [8.358, 10.031, 21.97], [0.385, 4.507, 18.456], [5.638, 3.03, 22.167], [3.109, 6.53, 21.969], [5.967, 8.282, 23.978], [6.152, 8.306, 15.799], [0.386, 10.028, 22.166], [7.184, 4.552, 19.887], [4.526, 1.28, 22.45], [7.112, 10.03, 23.556], [5.638, 6.532, 22.164], [6.831, 9.731, 18.74], [8.559, 5.23, 13.395], [7.07, 1.261, 13.291], [2.447, 0.269, 14.85], [2.16, 6.685, 14.61], [2.368, 1.772, 16.584], [1.954, 5.012, 19.625], [4.3, 6.25, 15.316], [5.122, 0.462, 14.062], [9.098, 4.01, 15.224], [2.222, 7.85, 16.51], [7.82, 9.723, 16.624], [3.718, 3.206, 16.014], [10.163, 9.12, 15.841], [4.308, 8.065, 16.681], [5.687, 7.249, 13.908], [0.681, 2.406, 15.265], [0.088, 0.296, 14.479], [6.561, 2.861, 14.688], [6.568, 5.538, 14.268], [3.915, 8.609, 14.434]]}, "structure_after_r2SCAN": {"cell_angstrom": [10.5, 10.5, 29.0], "elements": "Si O Si O Si O Si Si O O O Si O Si O O O Si O O O O Si O Si O O O O Si O O O O O O Si Si Si Si Si O O O O O Si O O O O O O O O O Si O O O Si Si O O O Si O Si O O Si Si O O Hf Hf O O Hf O Hf O O O O Hf Hf O Hf O Hf O O Hf O O O O O Hf O Hf O O O O Hf O O O O Hf O O Hf O O Hf Hf O O Hf O Hf Hf O Hf O O O Hf O O O Hf O O O O O O Hf Hf O O Sm Sm O Sm Sm O O O O O Sm O O Zr Zr O Sm O O O", "tags": "010100001111110111111101100110010010111010000111100000100001010011010010121221122121122112221112211121211111221211112211122212121221221222121222111111111111111111111", "positions_angstrom": [[3.743, 9.258, 7.116], [4.132, 4.314, 10.407], [0.996, 9.025, 6.274], [3.541, 1.73, 10.671], [5.669, 6.847, 7.282], [3.729, 0.395, 7.33], [1.188, 6.043, 5.955], [9.689, 3.949, 5.724], [7.139, 9.67, 12.124], [1.363, 7.928, 13.013], [7.79, 3.435, 12.195], [8.732, 1.678, 9.087], [1.106, 7.894, 10.279], [0.655, 4.763, 11.289], [6.398, 7.084, 8.707], [7.658, 7.317, 13.131], [4.296, 3.813, 13.037], [0.126, 3.6, 15.28], [0.473, 4.656, 9.691], [9.427, 1.149, 10.445], [4.33, 6.322, 12.417], [10.422, 3.422, 11.823], [3.985, 4.706, 6.076], [9.327, 1.22, 12.954], [3.687, 9.967, 13.906], [5.349, 4.508, 5.151], [6.988, 3.467, 6.984], [8.398, 3.217, 9.537], [3.21, 10.114, 12.302], [10.188, 5.199, 8.389], [9.614, 4.097, 7.351], [1.195, 1.196, 11.941], [8.946, 6.193, 8.674], [3.477, 3.138, 6.315], [10.306, 6.119, 11.766], [4.702, 2.614, 8.397], [3.817, 4.862, 11.926], [8.066, 8.418, 11.987], [4.551, 2.798, 10.001], [4.295, 1.884, 7.012], [7.328, 3.651, 10.687], [2.595, 9.152, 5.967], [4.532, 5.652, 7.327], [8.241, 4.316, 5.018], [0.747, 9.041, 7.885], [2.139, 4.993, 11.888], [0.423, 7.706, 11.761], [8.014, 7.707, 10.543], [9.688, 8.736, 12.11], [8.18, 1.117, 5.98], [0.695, 7.567, 5.608], [9.844, 1.242, 7.99], [0.072, 10.287, 5.786], [0.232, 5.026, 5.138], [1.942, 10.329, 9.928], [2.716, 5.594, 5.551], [6.854, 4.629, 5.833], [5.634, 1.477, 6.2], [7.288, 1.22, 8.391], [6.054, 2.611, 10.617], [9.772, 1.103, 6.338], [10.184, 1.79, 11.756], [5.046, 8.304, 6.779], [3.22, 8.6, 8.509], [7.106, 5.234, 10.419], [7.629, 6.522, 9.566], [6.85, 6.189, 6.343], [1.744, 8.922, 9.176], [0.929, 5.877, 7.566], [10.278, 2.436, 5.54], [2.53, 0.583, 11.229], [7.044, 1.832, 6.895], [6.674, 0.799, 20.022], [2.811, 2.325, 21.953], [5.059, 3.992, 14.963], [1.562, 5.817, 23.54], [5.666, 4.072, 23.964], [4.052, 9.21, 18.075], [2.748, 9.158, 19.689], [0.416, 4.068, 23.966], [1.563, 2.32, 23.54], [6.176, 3.821, 16.854], [8.061, 2.319, 21.954], [1.374, 2.074, 18.627], [8.368, 0.627, 15.27], [9.474, 7.567, 22.436], [6.813, 2.32, 23.54], [9.753, 5.672, 18.355], [2.91, 2.481, 19.761], [0.418, 7.568, 23.96], [4.225, 7.572, 22.435], [5.34, 9.321, 22.15], [4.149, 4.183, 20.179], [5.57, 4.62, 18.534], [1.565, 7.423, 19.268], [0.418, 0.57, 23.963], [8.06, 5.823, 21.953], [8.872, 2.585, 18.019], [6.759, 6.176, 18.623], [5.362, 0.288, 18.637], [2.859, 4.073, 23.912], [8.319, 5.747, 19.724], [0.088, 5.816, 22.15], [4.165, 2.062, 18.267], [3.933, 7.616, 20.366], [9.264, 9.061, 18.221], [8.174, 9.412, 19.839], [8.935, 7.571, 20.366], [0.09, 2.32, 22.15], [2.809, 9.319, 21.952], [1.49, 9.778, 18.217], [9.475, 4.068, 22.437], [0.837, 3.958, 16.694], [6.527, 0.844, 17.153], [7.646, 2.292, 16.247], [0.421, 4.838, 14.252], [8.11, 0.573, 23.911], [1.561, 9.318, 23.537], [0.499, 8.26, 17.535], [3.733, 0.477, 20.224], [9.275, 0.592, 20.319], [9.475, 0.57, 22.436], [5.667, 0.57, 23.965], [6.811, 5.821, 23.539], [8.062, 2.242, 19.879], [2.86, 7.57, 23.91], [2.827, 5.952, 19.815], [2.859, 0.572, 23.905], [4.007, 5.998, 18.114], [8.107, 4.071, 23.908], [4.225, 4.071, 22.436], [9.395, 3.925, 20.315], [8.11, 7.57, 23.912], [8.059, 9.321, 21.954], [0.081, 3.805, 18.518], [5.339, 2.32, 22.151], [2.81, 5.82, 21.953], [5.668, 7.573, 23.963], [5.996, 7.971, 15.8], [0.086, 9.319, 22.15], [6.894, 3.896, 19.807], [4.227, 0.57, 22.434], [6.813, 9.32, 23.541], [5.339, 5.822, 22.149], [6.653, 9.154, 18.606], [8.577, 5.075, 13.508], [6.944, 1.172, 13.059], [2.46, 0.036, 14.839], [2.186, 6.381, 14.341], [2.391, 1.728, 16.504], [1.658, 4.323, 19.694], [4.28, 6.016, 15.26], [5.096, 0.206, 14.013], [8.981, 3.661, 15.322], [2.143, 7.457, 16.387], [7.758, 9.306, 16.503], [3.42, 3.374, 15.733], [10.073, 8.761, 15.792], [4.156, 7.552, 16.734], [5.634, 7.121, 13.929], [0.597, 2.061, 15.034], [0.106, -0.102, 14.31], [6.466, 2.594, 14.666], [6.525, 5.385, 14.296], [3.867, 8.365, 14.305]]}, "notes_on_the_results": {"known_limit": "Where our DFT code holds a lanthanide's 4f shell in the core, it uses pslibrary's PAW files with an added f projector. That projector was set by agreement with VASP, so a repeat in VASP isn't wholly independent. "}, "run_times": ["melt and quench of 2 cells with the learned potential PET-MAD, 64 runs (165 atoms): 2,221 to 6,675 s each on 4 vCPUs (AMD EPYC, Intel Xeon).", "r²SCAN relaxation in our DFT code, 128 runs (165 atoms): 161 to 1,222 s each on 16 vCPUs (AMD EPYC, Intel Xeon).", "HSE06 single point in our DFT code, 4 runs (165 atoms): 526 to 1,057 s each on 16 vCPUs (AMD EPYC, Intel Xeon)."]}